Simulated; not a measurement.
{"formula": "Zr6ON5", "space_group": "C2/m", "property": "relaxed structure and formation energy", "method": {"name": "r²SCAN", "program": "dft", "known_error": "On compounds other than oxides and halides in our tests, it missed measured formation enthalpies by 0.06 eV per atom and volumes by 1.6% on average. Its competing phases and elements may have used one too. Put on one zero, their energies agreed within 0.13 meV per atom in nine of ten, but about one magnetic run in fifty ended in another state."}, "notes": ["A learned potential took the relaxation's first steps, and DFT finished it. No distortion of lower symmetry was looked for, except any that an order of spins or orbitals brings, so the crystal may be unstable against one.", "The hull is built from a list of measured and predicted phases of these elements, in the same method. Most of those were relaxed by a learned potential and then loosely by DFT, which in a few left the potential's cell as it was.", "In our tests the cohesive energies of 22 transition metals missed by 0.4 eV per atom on average, and a compound carries its elements' errors in proportion.", "The states at the Fermi level are averaged over about 0.1 eV.", "A label such as Zr1 counts that element's sites, in the structure's order.", "The formation energy is relative to ω-Zr (lower in r²SCAN than its usual form), O₂ molecules and N₂ molecules.", "Our list of phases has no other structure of this formula, so none was compared."], "values": {"formation_energy_eV_per_atom": -2.058, "energy_above_hull_meV_per_atom": 53, "cohesive_energy_eV_per_atom": 7.14, "band_gap_eV": 0.0, "states_at_fermi_level_per_eV_per_atom": 0.37, "unenhanced_sommerfeld_coefficient_mJ_per_K2_per_mol_of_atoms": 0.88, "density_g_per_cm3": 7.25, "volume_Å3_per_atom": 12.08, "magnetic_order": "none", "dimensions_of_bonding": 3, "is_polar": false, "nearest_neighbours_Å": {"Zr–N": 2.21, "Zr–O": 2.37}, "neighbours": {"Zr1": "5 N (1 at 2.21, 2 at 2.27 and 2 at 2.29 Å) and 1 O at 2.38 Å [ZrN₅O octahedron]", "Zr2": "5 N (1 at 2.24, 1 at 2.29 and 3 at 2.30 Å) and 1 O at 2.37 Å [ZrN₅O octahedron]", "O": "6 Zr (4 at 2.37 and 2 at 2.38 Å)", "N1": "6 Zr (2 at 2.21 and 4 at 2.30 Å)", "N2": "6 Zr (4 at 2.29 and 2 at 2.30 Å)", "N3": "6 Zr (2 at 2.24, 2 at 2.27 and 2 at 2.30 Å)"}, "shortest_distances_of_other_pairs_Å": {"Zr–Zr": 3.15}, "lowest_mixture_of_other_formulas": [{"formula": "ZrN", "space_group": "P6_3/mmc", "share_of_atoms": 0.833, "formation_energy_eV_per_atom": -1.953, "structure_is_from": "our own calculations"}, {"formula": "ZrO", "space_group": "P-62m", "share_of_atoms": 0.167, "formation_energy_eV_per_atom": -2.905, "structure_is_by_analogy": true}], "energy_above_that_mixture_meV_per_atom": 53}, "structure": {"cell": {"a": 5.622, "b": 9.742, "c": 5.618, "beta": 109.52}, "sites": [["Zr", "4i", 0.258, 0, 0.7385], ["Zr", "8j", 0.2423, 0.3276, 0.7437], ["O", "2a", 0, 0, 0], ["N", "2d", 0, 0.5, 0.5], ["N", "4g", 0, 0.3348, 0], ["N", "4h", 0, 0.1641, 0.5]], "relaxed_in": "r²SCAN", "before_relaxation": {"source": "a calculated one from the Alexandria database", "space_group": "C2/m", "cell": {"a": 5.662, "b": 9.802, "c": 5.665, "beta": 109.61}, "sites": [["Zr", "4i", 0.2587, 0, 0.74], ["Zr", "8j", 0.2434, 0.3272, 0.7455], ["O", "2a", 0, 0, 0], ["N", "2d", 0, 0.5, 0.5], ["N", "4g", 0, 0.3348, 0], ["N", "4h", 0, 0.1646, 0.5]]}}, "notes_on_the_results": {"notes": ["The ZrN in the mixture lies 16 meV per atom below a measured form, which is in space group Fm-3m (COD 1538058).", "No lower state came from starting with parallel spins."]}, "run_times": {"relaxation_and_ground_state": ["The learned potential PET-MAD, first guess at the structure, which DFT may not use (12 atoms): 12 s on 4 vCPUs (Intel Xeon).", "r²SCAN single point, 2 runs (12 atoms): 11 s (240 k-points, light settings) and 13 s (4×4×4 k-mesh, spin-polarised) on 4 vCPUs (AMD EPYC).", "r²SCAN single point, 3 runs (12 atoms): from 7 s (600 k-points) to 8 s (240 k-points, spin-polarised, light settings) on 16 vCPUs (AMD EPYC), summing to 22 s.", "r²SCAN relaxation, 2 runs (12 atoms, 5 steps): 10 s (256 k-points) and 18 s (600 k-points) on 16 vCPUs (AMD EPYC).", "r²SCAN single point with band energies (12 atoms, 288 k-points, bands at 452 k-points): 12 s on 16 vCPUs (AMD EPYC).", "Together these used 19 vCPU-minutes."]}}